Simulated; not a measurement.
{"formula": "MgAl2O4", "space_group": "Cmcm", "property": "band gap under pressure", "method": {"name": "r²SCAN, from cells of slightly less and more volume with the shape and atoms relaxed, at 0 K", "program": "dft", "known_error": "In our tests of r²SCAN on nine mostly stiff crystals without moments, the gap's dE/d ln V was on average 1.0 eV from the measured one and its dE/dP 7 meV per GPa, though a soft crystal's error per GPa can be many times that."}, "notes": ["The remaining notes are on the crystal's structure and ground state.", "The gap in r²SCAN is typically 20 to 30% too narrow, by our tests."], "structure": {"cell": {"a": 2.775, "b": 9.17, "c": 9.372}, "sites": [["Mg", "4c", 0, 0.1112, 0.25], ["Al", "8f", 0, 0.3656, 0.0731], ["O", "4a", 0, 0, 0], ["O", "4c", 0, 0.4518, 0.25], ["O", "8f", 0, 0.2698, 0.6101]], "relaxed_in": "r²SCAN", "starting_structure": "a calculated one from the Open Quantum Materials Database"}, "values": {"gap_slope_with_pressure_meV_per_GPa": 53.5, "gap_slope_with_log_volume_eV": -11.7, "least_direct_gap_slope_with_log_volume_eV": -11.7, "hydrostatic_bulk_modulus_GPa": 218}, "measured": ["Measured: bulk modulus 204 GPa (powder, X-ray diffraction in a helium-loaded diamond anvil cell)."], "ground_state": {"method": "r²SCAN", "program": "dft", "energy_above_hull_meV_per_atom": 96, "band_gap_eV": 6.17, "magnetic_order": "none"}, "notes_on_the_results": {"notes": ["With 2% less and more volume (steps of 0.02 in ln V), and the shape and atoms relaxed, the pressure changes by +4.55 and −4.18 GPa, which is a bulk modulus of 218 GPa. Each 1% of volume changes a by 0.34%, b by 0.32% and c by 0.34%.", "The r²SCAN gap changes by +237 meV when squeezed and by −230 meV when stretched, so dE/d ln V is −11.66 eV and dE/dP is 53.5 meV per GPa.", "The gap stays direct, so the least direct gap has nearly the same slope.", "The remaining notes are on the crystal's structure and ground state.", "The crystal lies 96 meV per atom above another structure of this formula, a measured one (COD 9005807) in space group Fd-3m."]}, "run_times": {"this_property": ["r²SCAN relaxation in a fixed cell, 6 runs (14 atoms, 324 k-points): from 5 s (2 steps) to 12 s (3 steps) on 16 vCPUs, summing to 56 s.", "r²SCAN single point with band energies, 3 runs (14 atoms, 80 k-points): from 4 s (bands at 50 k-points) to 5 s (bands at 82 k-points) on 4 vCPUs (AMD EPYC), summing to 14 s.", "Together these used 16 vCPU-minutes."]}}